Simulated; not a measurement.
{"formula": "InGa2Te4", "space_group": "I-42m", "property": "orbital make-up of the electronic states", "method": {"name": "r²SCAN+rVV10, with Löwdin's projections of the states", "program": "our DFT code", "known_error": "In our tests on 61 crystals, our DFT code and VASP agreed within 0.05 eV on a centre and 1 point on a share nine times in ten, but another choice of orbitals often changes a share by 10 to 60% of itself, and typically moves a centre by 0.1 eV, or by 0.3 for an early metal's d and 0.7 for a metal's p."}, "notes": ["Our DFT code projects the states on free atoms' orbitals, made orthogonal by Löwdin's method, and our own script averages over energy, so counts and shares are approximate.", "A shell's centre is the mean energy of the middle 80% of its filled states, over all its element's atoms, and its marks are the means around their 10% and 90% points. Its count includes its share of the bonds, so a formally empty shell has one too.", "Energies are from the Fermi level, and states are counted down to −17 eV. A shell may have gaps between its marks, so its centre is a mean and needn't be a level. Weight in a distant band can pull a mark far out, and the centre too.", "Densities of states are of both spins, and are converged to about 5%, except beside narrow peaks and in dips. Those at the Fermi level are averaged over about 0.1 eV, so beside a steep edge they take in its tail.", "The rest of the states lies in shells that aren't named, such as most elements' outer s, or in no orbital, as between the atoms.", "These states are calculated without spin–orbit coupling, which would split In 5p and Te 5p."], "values": {"filled_shells": {"In 5s": {"electrons_per_atom": 1.1, "centre_eV": -7.24, "lower_mark_eV": -12.2, "upper_mark_eV": -4.8}, "In 5p": {"electrons_per_atom": 1.7, "centre_eV": null, "lower_mark_eV": null, "upper_mark_eV": -2.6}, "Ga 4s": {"electrons_per_atom": 1.3, "centre_eV": -7.3, "lower_mark_eV": -12.5, "upper_mark_eV": -1.6}, "Ga 4p": {"electrons_per_atom": 1.8, "centre_eV": null, "lower_mark_eV": null, "upper_mark_eV": -2.5}, "Te 5s": {"electrons_per_atom": 1.7, "centre_eV": -12.28, "lower_mark_eV": -13.2, "upper_mark_eV": -7.7}, "Te 5p": {"electrons_per_atom": 4.2, "centre_eV": -3.84, "lower_mark_eV": -6.9, "upper_mark_eV": -2.2}}, "states_at_the_fermi_level_per_eV_per_atom": 0.34, "mean_states_per_eV_per_atom_in_ranges_from_the_fermi_level": {"−1.5 to 0 eV": 0.095, "−0.3 to 0 eV": 0.31, "0 to 0.3 eV": 0.38, "0 to 1.5 eV": 0.53}, "shares_at_the_fermi_level_percent": {"Te 5p": 41, "Ga 4s": 30, "Ga 4p": 14, "Te 5s": 6, "In 5p": 3, "In 5s": 1, "the rest": 5}, "states_at_the_fermi_level_per_eV_per_atom_of_its_element": {"In 5s": 0.034, "In 5p": 0.076, "Ga 4s": 0.36, "Ga 4p": 0.17, "Te 5s": 0.034, "Te 5p": 0.25}}, "structure": {"cell": {"a": 6.326, "c": 11.462}, "sites": [["In", "2a", 0, 0, 0], ["Ga", "4d", 0, 0.5, 0.25], ["Te", "8i", 0.2249, 0.2249, 0.3801]], "relaxed_in": "r²SCAN+rVV10", "starting_structure": "a calculated one from the Alexandria database"}, "ground_state": {"method": "r²SCAN+rVV10", "program": "our DFT code", "energy_above_hull_meV_per_atom": 105, "magnetic_order": "none"}, "notes_on_the_results": {"notes": ["Part of In 5p lies far down, among the s bands, which pull its lower mark down to −12.6 eV, and can pull its centre too, which comes out at −5.62 eV, so neither is given as a value.", "Part of Ga 4p lies far down, among the s bands, which pull its lower mark down to −12.5 eV, and can pull its centre too, which comes out at −5.67 eV, so neither is given as a value.", "Within 1.5 eV of the Fermi level the density of states, per eV and atom and averaged over about 0.1 eV, is highest (0.97) at +0.65 eV. It stays above half of that from +0.33 to +1.08 eV. Unaveraged, it is under 0.002, as in a gap or a very light band, from about −1.58 to −0.98 eV."]}, "run_times": {"this_property": ["Our DFT code, r²SCAN+rVV10 single point with density of states (7 atoms, 7×7×7 k-mesh, 12×12×12 k-mesh for the density of states): 20 s on 16 vCPUs (AMD EPYC)."]}}